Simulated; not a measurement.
{"formula": "Zn3SeS2", "space_group": "Cc", "property": "point defect", "of": {"defect": "F on Se's site"}, "method": {"name": "HSE06 supercell at one k-point, with the atoms held where r²SCAN left them after a search in PBEsol, and corrected for its size", "program": "VASP 6.6.1, with our DFT code for the band gap and the permittivities, and pydefect 0.10.1 for the correction", "known_error": "Twenty donors' levels were 0.13 eV from measured ones on average, but the eight deeper than 0.1 eV were 0.3 off and the worst 1.2."}, "notes": ["Only the nearest neighbours are listed, so longer bonds may be left out.", "The remaining notes are on the crystal's structure and ground state.", "The gap in r²SCAN is typically 20 to 30% too narrow, by our tests."], "caution": "Some of these results are doubtful; see the notes after them.", "values": {"host_band_gap_eV": 2.98, "stable_charges": [1, -1], "transition_levels": [{"charges": "+1/-1", "above_valence_band_eV": 2.35, "below_conduction_band_eV": 0.63}]}, "structure": {"cell": {"a": 6.712, "b": 11.63, "c": 6.71, "beta": 109.46}, "sites": [["Zn", "4a", 0, 0.0828, 0], ["Zn", "4a", 0.0152, 0.2437, 0.5009], ["Zn", "4a", 0.0183, 0.4102, 0.0132], ["Se", "4a", 0.386, 0.0848, 0.1288], ["S", "4a", 0.3857, 0.2524, 0.6301], ["S", "4a", 0.3865, 0.417, 0.1297]], "relaxed_in": "r²SCAN", "starting_structure": "a calculated one from the Alexandria database"}, "ground_state": {"method": "r²SCAN", "program": "our DFT code", "energy_above_hull_meV_per_atom": 6, "magnetic_order": "none"}, "notes_on_the_results": {"notes": ["Charges from +1 to −1 were calculated, in a supercell of 48 atoms whose images lie 10.3 Å apart. There, at one mean-value k-point, away from Γ, VASP relaxed 13 defect structures with PBEsol, and then, with r²SCAN, the best at each charge that the defect held. A relaxation stops, often at its first step in the second functional, once it is predicted to gain under 4 meV more in the first or 8 meV in the second, and that gain is counted. One that runs out of steps may have up to 50 meV left. The size correction (after Kumagai and Oba) uses a static permittivity of 8.9.", "VASP then ran HSE06 on four of the defect's structures and on the perfect cell, with the atoms held. Those are the states that were stable in r²SCAN or might become so, and the hybrid hasn't tested any other charge. The valence-band top is the perfect cell's highest level, moved by r²SCAN's step from its k-point to the true top, and the gap of 3.0 eV is HSE06's by our DFT code.", "As the Fermi level rises through the gap, the defect's charge goes from +1 to −1. (+1/−1) lies 2.35 eV above the valence-band top and 0.63 eV below the conduction-band bottom. It takes more than one electron at once (negative U), and there the charge 0 lies 0.37 eV higher.", "Counting from the valence-band top, the study from r²SCAN's energies, in the same gap, has (+1/−1) at 2.24 eV.", "At a charge of +1, it has 2 Zn at 2.05 Å, where Se had 4 Zn at 2.44 Å (of which 2 Zn are now 2.99 to 3.35 Å away), and lies 0.6 Å off the site. At a charge of −1, it has 2 Zn at 1.98 Å, where Se had 4 Zn at 2.44 Å (of which 2 Zn are now 2.88 to 2.91 Å away), and lies 1.2 Å off the site, and 2 Zn atoms have moved 0.7 to 0.8 Å towards the defect's site.", "HSE06 often makes so wide a gap too narrow, by a few tenths of an eV or, in the widest, by over 2 eV, so levels may lie further from one edge or both than is given, and one just inside the true gap may be missed."]}, "run_times": {"this_property": ["Our DFT code, r²SCAN single point (12 atoms, 36 k-points): 7 s on 4 vCPUs (Intel Xeon 6975P-C).", "Our DFT code, HSE06 single point with band energies (12 atoms, 36 k-points, bands at 1 k-point): 80 s on 16 vCPUs (AMD EPYC).", "Our DFT code, r²SCAN single point with band energies (12 atoms, 100 k-points, bands at 4 k-points): 27 s on 4 vCPUs (AMD EPYC).", "Our DFT code, r²SCAN DFPT Γ-point phonons, permittivity and Born charges with their ground state (12 atoms, 4×4×4 k-mesh, further k-points of its own for the field's response): 79 s on 16 vCPUs (AMD EPYC).", "pydefect, finite-size charge corrections, 20 runs: 2 to 3 s each on 4 vCPUs, summing to 44 s.", "Its runs, timed or not, include those on the perfect crystal, and the semilocal search for the defect's structures."]}}